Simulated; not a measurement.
{"material": "amorphous La₀.₆Sc₀.₄O₁.₅ on SiGe", "family": "amorphous insulators on silicon, germanium and other cubic channels", "design": {"channel": "SiGe", "host": "La", "guest": "Sc", "share": 0.4, "nitrogen": 0}, "what": "one cell of amorphous La₀.₆Sc₀.₄O₁.₅", "formula": "La24Sc16O60", "method": "Quenched from the melt with the learned potential PET-MAD, which also gave the vibrations, and relaxed with its cell in r²SCAN (our DFT code). The gap with vibrations is from one snapshot, so its difference from the gap at rest is noisy. A gap is at Γ. It passes over one filled level for every 20 anions, and up to as many empty ones that are spread over fewer than ten atoms. The optical permittivity is from r²SCAN in VASP.", "check_against_measurements": {"summary": "This method failed its check, against internal photoemission from one group on 12 channels and photoemission from seven groups on silicon. Between channels, a change in the insulator's conduction edge over the channel's valence edge was 0.68 eV off (root mean square), where 0.5 was allowed and predicting no change gives 0.70. A change of insulator was 0.69 eV off for electrons, against 0.64, and 0.87 for holes, against 0.92. Without silica, both were about twice as far off as predicting no change. Against internal photoemission, the conduction edges of insulators other than silica lay 0.5 eV too low on silicon, on average, and 0.5 eV too high on germanium. Barriers for holes were 0.7 eV too high on average, and Al₂O₃'s and HfO₂'s on silicon 0.9 to 2.3 eV too high. Nine of the alloy channels weren't compared, SiGe among them. The channel's gap, which the barrier for electrons subtracts, is unchecked, as are the density, the permittivity and the bonds.", "properties": {}}, "caveats": ["By our own rule, a cell is partly crystallised if its cations' strongest Bragg peak is over half a perfect crystal's. Glassy ones have 0.15 to 0.4 of it, and some lie between.", "The hybrid's gaps of these glasses can miss those of real films by about 2 eV either way. Silica's is 9.9 eV against a measured 8.9 (Afanas'ev and Stesmans, 2000)."], "quench_ps": 14.1, "partly_crystallised": true, "density_g_cm3": 5.26, "optical_permittivity_zz": 4.155, "gap_ev": {"r2scan": 3.97, "hse06": 5.004, "dielectric_dependent_pbe0": 5.665, "dielectric_dependent_pbe0_with_vibrations": 5.311}, "cations": {"La": {"anions_around": 6.875, "median_bond_angstrom": 2.481}, "Sc": {"anions_around": 5.25, "median_bond_angstrom": 2.077}}, "largest_force_left_ev_angstrom": 0.028, "structure_from_learned_potential": {"lattice_angstrom": [[11.672, 0.0, 0.0], [0.0, 11.672, 0.0], [0.0, 0.0, 11.672]], "sites_fractional": [["O", 0.8247, 0.3989, 0.9694], ["La", 0.7221, 0.0764, 0.5259], ["La", 0.5384, 0.5214, 0.6683], ["La", 0.3298, 0.5013, 0.9284], ["O", 0.2758, 0.3862, 0.0973], ["O", 0.283, 0.1118, 0.1365], ["O", 0.343, 0.7674, 0.3134], ["La", 0.8766, 0.733, 0.7396], ["La", 0.9335, 0.7845, 0.1526], ["Sc", 0.3986, 0.3986, 0.2088], ["O", 0.0401, 0.3638, 0.1161], ["O", 0.9476, 0.7212, 0.9464], ["La", 0.3752, 0.8041, 0.118], ["Sc", 0.9309, 0.5414, 0.9634], ["O", 0.1041, 0.5471, 0.9182], ["O", 0.1308, 0.2453, 0.5584], ["O", 0.0243, 0.1661, 0.3696], ["O", 0.8885, 0.5414, 0.7938], ["La", 0.9998, 0.5907, 0.4827], ["O", 0.6193, 0.8932, 0.4363], ["Sc", 0.2509, 0.9621, 0.8095], ["La", 0.8124, 0.3619, 0.7465], ["O", 0.5678, 0.7539, 0.1244], ["O", 0.0286, 0.1017, 0.1456], ["O", 0.4946, 0.4873, 0.0846], ["Sc", 0.4328, 0.24, 0.4836], ["O", 0.971, 0.4287, 0.5968], ["Sc", 0.4178, 0.1317, 0.2501], ["O", 0.798, 0.7731, 0.3055], ["La", 0.5554, 0.8368, 0.7794], ["O", 0.8254, 0.2816, 0.3836], ["O", 0.8704, 0.7366, 0.5301], ["Sc", 0.1833, 0.7754, 0.3778], ["O", 0.0489, 0.8942, 0.3601], ["O", 0.147, 0.0451, 0.6911], ["O", 0.5693, 0.9835, 0.9181], ["O", 0.3478, 0.111, 0.8396], ["La", 0.9571, 0.2293, 0.9889], ["O", 0.2303, 0.4467, 0.7187], ["O", 0.2684, 0.6538, 0.0368], ["O", 0.3173, 0.2759, 0.3412], ["Sc", 0.0612, 0.4857, 0.7471], ["La", 0.1483, 0.5406, 0.1732], ["O", 0.8049, 0.9141, 0.8109], ["Sc", 0.1222, 0.7299, 0.9477], ["O", 0.3073, 0.933, 0.9792], ["La", 0.1246, 0.0374, 0.4957], ["O", 0.8165, 0.2313, 0.1471], ["O", 0.0622, 0.6408, 0.6637], ["La", 0.4363, 0.912, 0.5166], ["O", 0.3727, 0.2354, 0.6358], ["O", 0.3077, 0.5132, 0.295], ["Sc", 0.4279, 0.0664, 0.9963], ["O", 0.5548, 0.5922, 0.3336], ["O", 0.3721, 0.8774, 0.7162], ["O", 0.5793, 0.0023, 0.6559], ["O", 0.4184, 0.6241, 0.7998], ["O", 0.4111, 0.0792, 0.4115], ["O", 0.9273, 0.9763, 0.5635], ["La", 0.8887, 0.4133, 0.2295], ["O", 0.9387, 0.5829, 0.1314], ["O", 0.2338, 0.8653, 0.5159], ["O", 0.7964, 0.9392, 0.0908], ["O", 0.1179, 0.8406, 0.0879], ["O", 0.8047, 0.0133, 0.3475], ["La", 0.6574, 0.9101, 0.232], ["La", 0.232, 0.4105, 0.4938], ["La", 0.2604, 0.7062, 0.6676], ["Sc", 0.895, 0.875, 0.4236], ["O", 0.0947, 0.0721, 0.9125], ["La", 0.6758, 0.7012, 0.4784], ["Sc", 0.5975, 0.5929, 0.1711], ["O", 0.8003, 0.1496, 0.88], ["La", 0.202, 0.2328, 0.7509], ["O", 0.6978, 0.5034, 0.5398], ["La", 0.5247, 0.1774, 0.7618], ["O", 0.7028, 0.4619, 0.203], ["O", 0.0692, 0.6708, 0.3024], ["La", 0.1536, 0.2444, 0.2285], ["Sc", 0.1528, 0.009, 0.0581], ["O", 0.6096, 0.3673, 0.7751], ["La", 0.6507, 0.3206, 0.0518], ["O", 0.1577, 0.8133, 0.8099], ["O", 0.4861, 0.0018, 0.1592], ["O", 0.0191, 0.3156, 0.8116], ["O", 0.4629, 0.6979, 0.5442], ["O", 0.6731, 0.7033, 0.6931], ["O", 0.5233, 0.2715, 0.2382], ["Sc", 0.7401, 1.0, 0.9418], ["O", 0.0591, 0.4144, 0.368], ["O", 0.5136, 0.213, 0.9686], ["O", 0.8617, 0.201, 0.6233], ["La", 0.6447, 0.3859, 0.3959], ["Sc", 0.8926, 0.1303, 0.2643], ["La", 0.9449, 0.0544, 0.7467], ["O", 0.5975, 0.2291, 0.5209], ["Sc", 0.3967, 0.6175, 0.4025], ["O", 0.4407, 0.4339, 0.4925], ["O", 0.2229, 0.6236, 0.4819], ["Sc", 0.9665, 0.2854, 0.4962]]}, "structure_after_r2scan": {"lattice_angstrom": [[11.696, 0.07, -0.357], [0.07, 11.752, 0.195], [-0.357, 0.195, 11.529]], "sites_fractional": [["O", 0.8212, 0.4054, 0.9493], ["La", 0.7149, 0.075, 0.5186], ["La", 0.486, 0.474, 0.6761], ["La", 0.3212, 0.4959, 0.9419], ["O", 0.2684, 0.3707, 0.1091], ["O", 0.2632, 0.0918, 0.1708], ["O", 0.3433, 0.7758, 0.3266], ["La", 0.9009, 0.7527, 0.7377], ["La", 0.94, 0.7772, 0.1535], ["Sc", 0.3929, 0.3904, 0.2243], ["O", 0.0336, 0.361, 0.0997], ["O", 0.9512, 0.7169, 0.9443], ["La", 0.3618, 0.805, 0.1293], ["Sc", 0.9337, 0.5402, 0.9541], ["O", 0.1068, 0.5465, 0.9215], ["O", 0.1309, 0.227, 0.5321], ["O", 0.9602, 0.1976, 0.3405], ["O", 0.8992, 0.5423, 0.7745], ["La", 0.9856, 0.5883, 0.4648], ["O", 0.6218, 0.8774, 0.4405], ["Sc", 0.2599, 0.956, 0.8064], ["La", 0.7918, 0.379, 0.7322], ["O", 0.5558, 0.7441, 0.0946], ["O", 0.0223, 0.0957, 0.1293], ["O", 0.4827, 0.4744, 0.0893], ["Sc", 0.4429, 0.2439, 0.4742], ["O", 0.0392, 0.43, 0.5775], ["Sc", 0.4152, 0.1215, 0.2561], ["O", 0.8063, 0.7691, 0.2947], ["La", 0.5459, 0.7789, 0.8344], ["O", 0.8492, 0.4239, 0.4218], ["O", 0.8628, 0.7312, 0.5318], ["Sc", 0.184, 0.7738, 0.3817], ["O", 0.0327, 0.8892, 0.3605], ["O", 0.1526, 0.0424, 0.6858], ["O", 0.5841, 0.9697, 0.9152], ["O", 0.3598, 0.1026, 0.826], ["La", 0.9577, 0.2379, 0.9708], ["O", 0.2482, 0.4522, 0.7356], ["O", 0.2704, 0.6573, 0.0381], ["O", 0.3065, 0.2775, 0.3462], ["Sc", 0.0698, 0.4872, 0.742], ["La", 0.1415, 0.5319, 0.1727], ["O", 0.8532, 0.9314, 0.8301], ["Sc", 0.1253, 0.731, 0.9502], ["O", 0.3098, 0.9392, 0.9821], ["La", 0.11, 0.0285, 0.4927], ["O", 0.8033, 0.2268, 0.1298], ["O", 0.0674, 0.6453, 0.6559], ["La", 0.4447, 0.9071, 0.5314], ["O", 0.3861, 0.2683, 0.6341], ["O", 0.3153, 0.5256, 0.2831], ["Sc", 0.4522, 0.0473, 0.9892], ["O", 0.5605, 0.6019, 0.338], ["O", 0.3842, 0.8628, 0.7342], ["O", 0.5802, 0.0185, 0.6414], ["O", 0.4283, 0.6134, 0.8153], ["O", 0.4212, 0.0782, 0.4226], ["O", 0.9209, 0.9713, 0.5668], ["La", 0.8813, 0.4, 0.2196], ["O", 0.9309, 0.5751, 0.1268], ["O", 0.233, 0.8672, 0.5207], ["O", 0.8026, 0.9604, 0.1043], ["O", 0.1245, 0.8419, 0.0872], ["O", 0.7878, 0.0105, 0.3419], ["La", 0.6548, 0.8905, 0.2317], ["La", 0.2265, 0.41, 0.4839], ["La", 0.2607, 0.7023, 0.6697], ["Sc", 0.8797, 0.871, 0.4233], ["O", 0.1057, 0.0916, 0.9045], ["La", 0.6655, 0.6921, 0.5246], ["Sc", 0.5838, 0.5872, 0.1695], ["O", 0.7873, 0.1574, 0.861], ["La", 0.211, 0.2292, 0.7386], ["O", 0.667, 0.4933, 0.594], ["La", 0.5368, 0.1658, 0.7603], ["O", 0.6934, 0.4596, 0.1982], ["O", 0.071, 0.674, 0.2948], ["La", 0.1391, 0.2376, 0.2344], ["Sc", 0.1535, 0.012, 0.0548], ["O", 0.6025, 0.3596, 0.8032], ["La", 0.6455, 0.3335, 0.0241], ["O", 0.1566, 0.8142, 0.8092], ["O", 0.4855, 0.9976, 0.1642], ["O", 0.0266, 0.3167, 0.7965], ["O", 0.4616, 0.6836, 0.5614], ["O", 0.6896, 0.7377, 0.7225], ["O", 0.515, 0.2658, 0.2854], ["Sc", 0.7535, 0.0052, 0.9365], ["O", 0.0789, 0.4197, 0.3379], ["O", 0.5213, 0.1968, 0.979], ["O", 0.8626, 0.2167, 0.6024], ["La", 0.6469, 0.4074, 0.4084], ["Sc", 0.876, 0.0954, 0.2174], ["La", 0.9513, 0.0725, 0.7417], ["O", 0.6094, 0.2448, 0.5311], ["Sc", 0.4002, 0.6165, 0.4057], ["O", 0.4409, 0.4385, 0.4735], ["O", 0.2296, 0.624, 0.4793], ["Sc", 0.9652, 0.2954, 0.4905]]}, "run_times": ["r²SCAN and HSE06 on the channel's crystal in our DFT code (8 atoms): 40 s on 16 vCPUs (AMD EPYC).", "melt, quench and vibrations of the glass with PET-MAD, 6 runs (100 atoms): 939 to 1,345 s each on 4 vCPUs (Intel Xeon).", "r²SCAN relaxation of the glass in our DFT code, 6 runs (100 atoms): 107 to 653 s each on 16 vCPUs (AMD EPYC, Intel Xeon).", "levels of the glass in our DFT code, once with HSE06 and twice with dielectric-dependent PBE0, 6 runs (100 atoms): 253 to 316 s each on 16 vCPUs (AMD EPYC).", "melt and quench of the insulator on the channel with PET-MAD, 10 runs (214 atoms): 508 to 1,032 s each on 16 vCPUs (AMD EPYC, Intel Xeon).", "r²SCAN relaxation of the stack in our DFT code, 10 runs (214 atoms): 209 to 1,281 s each on 16 vCPUs (AMD EPYC, Intel Xeon)."]}